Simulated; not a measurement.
{"material": "amorphous Al₅₄Si₄₆ oxynitride with 14% N", "family": "silicate glasses and oxynitrides", "design": {"base": "Si", "second": "Al", "second_percent": 54, "third": null, "third_percent": 0, "fourth": null, "fourth_percent": 0, "nitrogen": 14}, "nominal_atomic_percent": {"Al": 20.64, "N": 8.65, "O": 53.14, "Si": 17.58}, "method": "One cell of this glass, which learned potentials quenched from the melt and DFT then relaxed. One cell's values scatter about the glass's. Springs kept the hot anions from pairing. So fast a quench leaves more disorder than a real glass has, and the composition may really crystallise or unmix. VASP then calculated the cells in r²SCAN+rVV10 at one k-point, without spin. A cell counts as relaxed if no force is over 0.15 eV/Å. A learned potential proposes how the ions follow a strain or a field, and directions in which it slides are pinned. That can leave one cell's modulus a fifth too high. The moduli are Voigt's averages, an upper bound. Neighbours are counted within 1.32 times the cation's usual distance to its three nearest anions, and their means are over the cations. The mean bond length averages each kind of bond's median. The formation energy is from the elements' crystals and molecules, whose runs had their own cutoff and k-meshes, with no correction. The electrons' responses are plain r²SCAN's. The spectrum is of independent electrons on a finer mesh, with the empty bands raised by HSE06's shift. Tauc's line is fitted where α is 30,000 to 200,000 per cm, and no gap is given where it ends well below the cells' lowest transitions. The index is at 633 nm, from ε∞ in a finite field, with that spectrum's dispersion.", "check_against_measurements": {"summary": "Against measurements on dense films and bulk glasses of oxides and oxynitrides, this method's mean error, and its root-mean-square error in a change, were: density 1% low and 5% (45 cases); Young's modulus 18% low and 21% (29 cases); index 1% high and 3% (34 cases); dielectric constant κ 3% low and 37% (76 cases); Tauc gap 13% low and 23% (31 cases, and 1 with no value). Over amorphous materials of all sorts, they were 1% high and 2% for 50 bond lengths, and 1% high and 13% for 53 coordination numbers. No formation energy or thermal conductivity was compared.", "properties": {"density": {"bar": "met", "least_change_taken_as_resolved": "12%"}, "Young's modulus": {"bar": "missed, with an error in a change of 21% (23% among films), against a bar of 11% and 64% for predicting no change", "least_change_taken_as_resolved": "26%"}, "refractive index": {"bar": "missed, with an error in a change of 4.1% among films, against a bar of 3.5% and 19% for predicting no change", "least_change_taken_as_resolved": "7%"}, "dielectric constant κ": {"bar": "missed, with an error in a change of 37% (45% among films), against a bar of 15% and 90% for predicting no change", "least_change_taken_as_resolved": "57%"}, "Tauc gap": {"bar": "missed, with an error in a change of 23%, against a bar of 9% and 39% for predicting no change", "least_change_taken_as_resolved": "26%"}, "mean bond length": {"bar": "missed, with an error in a change of 2.7% among films, against a bar of 2% and 22% for predicting no change", "least_change_taken_as_resolved": "4%"}, "mean coordination number": {"bar": "missed, with an error in a change of 13% (15% among films), against a bar of 10% and 69% for predicting no change", "least_change_taken_as_resolved": "17%"}}}, "atoms_in_the_cell": {"Al": 20, "N": 8, "O": 52, "Si": 17}, "density_g_per_cm3": 2.728, "youngs_modulus_gpa": 112.954, "mean_coordination": 4.216, "mean_bond_length_angstrom": 1.741, "formation_energy_ev_per_atom": -2.763, "static_dielectric_constant": 6.027, "refractive_index": 1.629, "tauc_gap_ev": 5.832, "bulk_modulus_gpa": 79.882, "shear_modulus_gpa": 44.669, "electronic_dielectric_constant": 2.615, "hse06_gap_between_levels_at_gamma_ev": 4.496, "failures": [], "structure_from_the_learned_potential": {"cubic_cell_side_angstrom": 10.618, "positions_angstrom": {"Al": [[6.829, 0.483, 2.351], [4.02, 10.301, 9.579], [2.422, 3.386, 0.702], [3.072, 8.077, 0.96], [1.953, 0.301, 2.46], [7.86, 5.235, 4.255], [8.361, 4.269, 6.742], [5.662, 0.579, 7.264], [9.39, 5.077, 9.715], [10.525, 6.042, 7.637], [10.149, 1.084, 6.932], [10.016, 9.832, 4.543], [6.686, 8.826, 9.373], [10.445, 6.642, 4.812], [0.684, 8.488, 2.291], [10.162, 8.076, 9.787], [4.808, 10.275, 4.128], [5.094, 3.472, 7.068], [8.353, 8.8, 0.947], [2.495, 4.659, 8.33]], "N": [[9.243, 1.041, 5.241], [0.254, 10.561, 2.983], [7.379, 7.535, 1.902], [6.585, 0.864, 4.175], [4.237, 3.104, 1.196], [2.032, 3.307, 9.553], [7.847, 3.426, 4.9], [1.135, 4.843, 7.092]], "O": [[10.167, 0.939, 8.641], [3.482, 8.502, 9.785], [10.596, 8.185, 3.924], [7.268, 0.088, 6.794], [3.687, 0.713, 3.072], [4.605, 7.605, 1.501], [5.312, 3.462, 3.876], [6.889, 3.746, 7.695], [8.413, 10.424, 1.906], [2.946, 0.691, 8.635], [10.579, 9.996, 6.326], [8.405, 5.819, 0.226], [5.572, 2.127, 6.058], [7.904, 1.717, 9.469], [9.272, 2.191, 2.832], [9.769, 3.432, 9.921], [6.344, 3.724, 10.213], [0.02, 6.402, 9.402], [8.305, 9.351, 4.672], [3.418, 3.245, 7.545], [0.143, 3.238, 4.834], [5.816, 7.333, 9.188], [6.524, 9.36, 0.457], [4.314, 0.325, 0.541], [0.614, 8.85, 8.67], [6.533, 2.014, 1.631], [2.122, 9.421, 1.575], [4.324, 7.866, 7.158], [5.514, 9.992, 8.649], [3.651, 5.516, 3.561], [0.157, 7.408, 6.523], [2.201, 1.679, 1.401], [10.066, 1.166, 0.534], [1.928, 7.074, 1.976], [4.737, 4.821, 6.028], [6.271, 5.906, 4.299], [8.928, 5.371, 8.01], [5.783, 9.663, 2.732], [10.146, 8.415, 0.933], [3.913, 8.74, 4.467], [4.582, 10.368, 6.052], [6.502, 4.801, 1.817], [9.07, 5.662, 5.501], [8.795, 5.501, 2.842], [9.632, 3.022, 7.021], [8.456, 8.635, 9.694], [1.275, 2.045, 6.996], [5.46, 1.939, 8.467], [1.818, 4.532, 1.815], [3.43, 6.014, 8.86], [1.103, 5.77, 4.099], [2.248, 9.078, 6.526]], "Si": [[6.743, 2.736, 9.038], [7.742, 5.894, 1.665], [7.77, 0.119, 5.273], [2.15, 5.652, 2.902], [3.887, 1.509, 1.531], [5.962, 8.375, 1.706], [5.896, 3.448, 1.144], [6.34, 2.504, 4.67], [0.519, 3.457, 6.435], [2.406, 2.169, 8.359], [9.527, 1.864, 9.773], [9.318, 2.527, 4.433], [4.931, 5.013, 4.433], [4.285, 7.363, 8.717], [9.736, 0.832, 2.058], [0.79, 8.837, 7.1], [3.769, 8.902, 6.059]]}}, "structure_relaxed_by_dft": {"cubic_cell_side_angstrom": 10.608, "positions_angstrom": {"Al": [[6.812, 0.474, 2.334], [4.01, 10.288, 9.567], [2.4, 3.379, 0.693], [3.067, 8.062, 0.955], [1.953, 0.304, 2.443], [7.858, 5.246, 4.265], [8.355, 4.257, 6.746], [5.662, 0.577, 7.256], [9.39, 5.078, 9.714], [10.519, 6.038, 7.626], [10.14, 1.09, 6.917], [10.018, 9.829, 4.537], [6.687, 8.831, 9.371], [10.449, 6.65, 4.822], [0.69, 8.479, 2.291], [10.157, 8.069, 9.788], [4.795, 10.265, 4.126], [5.079, 3.463, 7.068], [8.345, 8.795, 0.952], [2.487, 4.642, 8.334]], "N": [[9.24, 1.045, 5.225], [0.259, 10.558, 2.982], [7.372, 7.529, 1.91], [6.586, 0.869, 4.164], [4.218, 3.118, 1.184], [2.002, 3.288, 9.542], [7.84, 3.431, 4.9], [1.139, 4.84, 7.085]], "O": [[10.164, 0.943, 8.626], [3.482, 8.49, 9.774], [10.603, 8.185, 3.926], [7.27, 0.093, 6.784], [3.679, 0.718, 3.069], [4.599, 7.588, 1.493], [5.306, 3.465, 3.869], [6.884, 3.732, 7.679], [8.404, 10.417, 1.904], [2.932, 0.672, 8.617], [10.578, 9.995, 6.312], [8.411, 5.823, 0.233], [5.565, 2.122, 6.053], [7.893, 1.701, 9.464], [9.255, 2.196, 2.821], [9.742, 3.429, 9.92], [6.335, 3.72, 10.196], [0.034, 6.397, 9.391], [8.309, 9.342, 4.663], [3.408, 3.233, 7.542], [0.145, 3.243, 4.817], [5.825, 7.329, 9.187], [6.521, 9.363, 0.467], [4.313, 0.328, 0.533], [0.611, 8.862, 8.676], [6.493, 2.004, 1.629], [2.124, 9.407, 1.575], [4.327, 7.841, 7.148], [5.508, 9.984, 8.64], [3.646, 5.511, 3.55], [0.164, 7.411, 6.524], [2.195, 1.673, 1.382], [10.058, 1.155, 0.532], [1.922, 7.062, 1.968], [4.718, 4.808, 6.023], [6.267, 5.904, 4.306], [8.93, 5.356, 8.009], [5.771, 9.647, 2.742], [10.136, 8.403, 0.942], [3.888, 8.731, 4.461], [4.589, 10.351, 6.047], [6.499, 4.796, 1.81], [9.077, 5.665, 5.505], [8.788, 5.485, 2.845], [9.63, 3.013, 7.004], [8.454, 8.635, 9.689], [1.275, 2.032, 6.967], [5.449, 1.935, 8.457], [1.792, 4.515, 1.818], [3.434, 5.995, 8.861], [1.109, 5.771, 4.107], [2.254, 9.084, 6.542]], "Si": [[6.738, 2.727, 9.028], [7.737, 5.894, 1.668], [7.766, 0.121, 5.26], [2.14, 5.641, 2.897], [3.891, 1.519, 1.52], [5.953, 8.362, 1.712], [5.874, 3.453, 1.136], [6.334, 2.505, 4.666], [0.531, 3.459, 6.417], [2.39, 2.154, 8.35], [9.519, 1.858, 9.766], [9.306, 2.539, 4.421], [4.92, 5.014, 4.43], [4.292, 7.345, 8.713], [9.727, 0.831, 2.058], [0.791, 8.843, 7.105], [3.766, 8.886, 6.059]]}}, "run_times": ["melt and quench on the learned potential PET-MAD-S 1.6 (with VASP's single points, to correct its pressure), 6 runs (97 to 102 atoms): 3,414 to 7,618 s each on 4 vCPUs (AMD EPYC, Intel Xeon).", "r²SCAN+rVV10 relaxation in VASP, 6 runs (97 to 102 atoms): 201 to 536 s each on 16 vCPUs (AMD EPYC, Intel Xeon).", "r²SCAN response to a field in VASP, 4 runs (97 to 102 atoms): 532 to 1,075 s each on 16 vCPUs (AMD EPYC, Intel Xeon).", "r²SCAN+rVV10 force constants in VASP, 4 runs (97 to 102 atoms): 427 to 621 s each on 16 vCPUs (AMD EPYC, Intel Xeon).", "r²SCAN+rVV10 elastic constants in VASP, 6 runs (97 to 102 atoms): 605 to 947 s each on 16 vCPUs (AMD EPYC, Intel Xeon).", "HSE06 levels in VASP, 4 runs (97 to 102 atoms): 84 to 169 s each on 16 vCPUs (AMD EPYC).", "r²SCAN optical spectrum in VASP, 4 runs (97 to 102 atoms): 330 to 715 s each on 16 vCPUs (AMD EPYC, Intel Xeon)."]}